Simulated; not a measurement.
{"material": "amorphous Zr₀.₉Y₀.₁O₁.₉₅ on Si", "family": "amorphous insulators on silicon, germanium and other cubic channels", "design": {"channel": "Si", "host": "Zr", "guest": "Y", "share": 0.1, "nitrogen": 0}, "what": "one periodic stack of amorphous Zr₀.₉Y₀.₁O₁.₉₅ and Si(001), with two interfaces", "formula": "Y4Zr34O90Si88", "method": "A stack is periodic, with two abrupt interfaces on Si(001), and has no native oxide, interlayer, hydrogen or fixed charge. The insulator has just enough extra anions to take the electrons of the faces' cut bonds. The insulator was melted and quenched between the faces by the learned potential PET-MAD, with every mass set to 25 u, under restraints that keep the channel whole, its back bonds free of anions, the anions apart and the film unpolarised. Then r²SCAN relaxed it for up to about eight steps at one k-point, with the channel's inner planes held, and lined up the two sides by the potentials at their atoms. The insulator's edges are medians over 6 cells of the glass alone, which PET-MAD quenched and r²SCAN relaxed. They are from PBE0 with 1/ε∞ of exact exchange, in one snapshot of PET-MAD's zero-point and 300 K vibrations. The channel's edges are HSE06's at r²SCAN's lattice, with the valence edge raised as spin–orbit coupling raises r²SCAN's. The code is our DFT code, but for the channel's lattice and spin–orbit shift and the glass's ε∞, which are VASP's.", "check_against_measurements": {"summary": "This method failed its check, against internal photoemission from one group on 12 channels and photoemission from seven groups on silicon. Between channels, a change in the insulator's conduction edge over the channel's valence edge was 0.68 eV off (root mean square), where 0.5 was allowed and predicting no change gives 0.70. A change of insulator was 0.69 eV off for electrons, against 0.64, and 0.87 for holes, against 0.92. Without silica, both were about twice as far off as predicting no change. Against internal photoemission, the conduction edges of insulators other than silica lay 0.5 eV too low on silicon, on average, and 0.5 eV too high on germanium. Barriers for holes were 0.7 eV too high on average, and Al₂O₃'s and HfO₂'s on silicon 0.9 to 2.3 eV too high. Nine of the alloy channels weren't compared, SiGe among them. The channel's gap, which the barrier for electrons subtracts, is unchecked, as are the density, the permittivity and the bonds.", "properties": {}}, "caveats": ["The potential feels no long-range field, and it sets where the ions near the interface end up, and so the interface's dipole. Melting eight pairs again in r²SCAN moved their mean barriers by up to 0.7 eV, and the standard errors leave that out.", "A stack has a gap if r²SCAN gives it over 0.3 eV at its one k-point. The others are averaged in, and the mean is unsound if they are the majority.", "By our own rule, a cell is partly crystallised if its cations' strongest Bragg peak is over half a perfect crystal's. Glassy ones have 0.15 to 0.4 of it, and some lie between.", "The hybrid's gaps of these glasses can miss those of real films by about 2 eV either way. Silica's is 9.9 eV against a measured 8.9 (Afanas'ev and Stesmans, 2000)."], "why_null": "On silicon, melts by this potential put the conduction edges of Al₂O₃, AlN and ZrO₂ 0.9 to 1.7 eV below those from internal photoemission, so such melts' barriers are left null where the cations are mostly Al or mostly Zr.", "against_photoemission": "This very pair wasn't compared. In the check's ZrO₂ on Si, the insulator's conduction edge over the channel's valence edge is 0.57 eV below the median of 3 series of measurements (whose values span 1.0 eV), and the barrier for holes is 0.30 eV above the median of 3 series of measurements (whose values span 0.6 eV). This design may miss by another amount.", "this_stack": {"electron_barrier_ev": null, "hole_barrier_ev": null, "r2scan_gap_at_one_k_point_ev": 1.056}, "mean_of_all_stacks": {"electron_barrier_ev": null, "hole_barrier_ev": null, "percent_with_a_gap": 100.0}, "partly_crystallised": false, "strongest_bragg_peak_of_the_cations": 0.288, "mean_atom_of_the_channel_faces": {"bonds_to_insulator_anions": 2.0, "bonds_to_insulator_cations": 0.0, "bonds_along_the_face": 0.0, "share_with_under_four_bonds": 0.0}, "largest_force_left_ev_angstrom": 0.348, "quench_ps": 13.8, "structure_from_learned_potential": {"lattice_angstrom": [[10.88, 0.0, 0.0], [0.0, 10.88, 0.0], [0.0, 0.0, 30.401]], "sites_fractional": [["Si", 0.9718, 0.9817, 0.4509], ["Si", 0.2658, 0.2688, 0.4491], ["Si", 0.0257, 0.5182, 0.4437], ["Si", 0.2244, 0.7249, 0.4426], ["Si", 0.521, 0.0157, 0.4529], ["Si", 0.733, 0.2196, 0.4523], ["Si", 0.4696, 0.4794, 0.4481], ["Si", 0.7664, 0.7697, 0.4476], ["Si", 0.1284, 0.3722, 0.4011], ["Si", 0.3777, 0.1237, 0.4068], ["Si", 0.1189, 0.8783, 0.4044], ["Si", 0.3717, 0.6203, 0.4004], ["Si", 0.625, 0.3711, 0.4084], ["Si", 0.8718, 0.1229, 0.4036], ["Si", 0.6213, 0.8753, 0.4044], ["Si", 0.8744, 0.6254, 0.4034], ["Si", 0.998, 0.2479, 0.3588], ["Si", 0.2504, 0.0012, 0.3604], ["Si", 0.998, 0.7515, 0.358], ["Si", 0.2493, 0.497, 0.3558], ["Si", 0.5008, 0.2496, 0.3601], ["Si", 0.7478, 0.9981, 0.3583], ["Si", 0.4993, 0.7498, 0.3587], ["Si", 0.7472, 0.4971, 0.3605], ["Si", 0.125, 0.125, 0.3131], ["Si", 0.375, 0.375, 0.3131], ["Si", 0.125, 0.625, 0.3131], ["Si", 0.375, 0.875, 0.3131], ["Si", 0.625, 0.125, 0.3131], ["Si", 0.875, 0.375, 0.3131], ["Si", 0.625, 0.625, 0.3131], ["Si", 0.875, 0.875, 0.3131], ["Si", 0.0, 0.0, 0.2684], ["Si", 0.25, 0.25, 0.2684], ["Si", 0.0, 0.5, 0.2684], ["Si", 0.25, 0.75, 0.2684], ["Si", 0.5, 0.0, 0.2684], ["Si", 0.75, 0.25, 0.2684], ["Si", 0.5, 0.5, 0.2684], ["Si", 0.75, 0.75, 0.2684], ["Si", 0.125, 0.375, 0.2237], ["Si", 0.375, 0.125, 0.2237], ["Si", 0.125, 0.875, 0.2237], ["Si", 0.375, 0.625, 0.2237], ["Si", 0.625, 0.375, 0.2237], ["Si", 0.875, 0.125, 0.2237], ["Si", 0.625, 0.875, 0.2237], ["Si", 0.875, 0.625, 0.2237], ["Si", 0.0, 0.25, 0.1789], ["Si", 0.25, 0.0, 0.1789], ["Si", 0.0, 0.75, 0.1789], ["Si", 0.25, 0.5, 0.1789], ["Si", 0.5, 0.25, 0.1789], ["Si", 0.75, 0.0, 0.1789], ["Si", 0.5, 0.75, 0.1789], ["Si", 0.75, 0.5, 0.1789], ["Si", 0.125, 0.125, 0.1342], ["Si", 0.375, 0.375, 0.1342], ["Si", 0.125, 0.625, 0.1342], ["Si", 0.375, 0.875, 0.1342], ["Si", 0.625, 0.125, 0.1342], ["Si", 0.875, 0.375, 0.1342], ["Si", 0.625, 0.625, 0.1342], ["Si", 0.875, 0.875, 0.1342], ["Si", 0.0007, 0.9982, 0.0886], ["Si", 0.2528, 0.2495, 0.0865], ["Si", 0.0079, 0.4931, 0.0896], ["Si", 0.2473, 0.7516, 0.091], ["Si", 0.5021, 0.0006, 0.0872], ["Si", 0.7501, 0.2518, 0.0907], ["Si", 0.4985, 0.502, 0.0886], ["Si", 0.7492, 0.7521, 0.088], ["Si", 0.1377, 0.3795, 0.0396], ["Si", 0.3752, 0.1232, 0.0399], ["Si", 0.1182, 0.8637, 0.0439], ["Si", 0.3791, 0.6399, 0.0462], ["Si", 0.6223, 0.3708, 0.0451], ["Si", 0.8819, 0.1348, 0.0466], ["Si", 0.6338, 0.8828, 0.0402], ["Si", 0.8779, 0.6181, 0.0484], ["Si", 0.983, 0.2756, 0.9982], ["Si", 0.2572, 0.9724, 0.0004], ["Si", 0.014, 0.7091, 0.9985], ["Si", 0.2502, 0.5338, 0.9979], ["Si", 0.5311, 0.2254, 0.9966], ["Si", 0.751, 0.0324, 0.9985], ["Si", 0.4785, 0.7848, 0.9976], ["Si", 0.7706, 0.4786, 0.0048], ["Zr", 0.1911, 0.943, 0.6173], ["O", 0.7259, 0.7794, 0.7942], ["O", 0.7054, 0.2163, 0.7005], ["O", 0.3738, 0.8654, 0.6145], ["O", 0.0554, 0.3094, 0.5669], ["O", 0.4561, 0.547, 0.7983], ["O", 0.2522, 0.649, 0.8388], ["O", 0.0153, 0.5543, 0.7488], ["O", 0.988, 0.7862, 0.7773], ["O", 0.9565, 0.0131, 0.7912], ["O", 0.5994, 0.1721, 0.8699], ["O", 0.871, 0.8725, 0.4598], ["Zr", 0.4647, 0.1407, 0.7636], ["O", 0.6854, 0.6113, 0.8783], ["O", 0.3803, 0.2385, 0.8135], ["Zr", 0.0113, 0.0313, 0.9264], ["Zr", 0.4836, 0.9961, 0.6482], ["Y", 0.5275, 0.5399, 0.932], ["O", 0.1619, 0.8257, 0.5614], ["Zr", 0.4407, 0.2575, 0.8873], ["O", 0.2907, 0.7836, 0.4848], ["O", 0.0881, 0.1285, 0.8753], ["O", 0.4518, 0.5189, 0.6116], ["O", 0.7959, 0.9493, 0.7], ["O", 0.2493, 0.4875, 0.7666], ["Y", 0.4226, 0.3242, 0.6405], ["O", 0.5249, 0.4646, 0.7143], ["Zr", 0.3949, 0.5885, 0.7345], ["O", 0.7931, 0.1052, 0.5847], ["O", 0.4928, 0.294, 0.9505], ["O", 0.7182, 0.7288, 0.4961], ["O", 0.9383, 0.6779, 0.8488], ["Zr", 0.0235, 0.327, 0.6352], ["Zr", 0.2138, 0.2085, 0.5606], ["O", 0.057, 0.0462, 0.7128], ["O", 0.2911, 0.0354, 0.5676], ["Zr", 0.0888, 0.6416, 0.8072], ["O", 0.713, 0.6656, 0.6154], ["O", 0.4752, 0.6797, 0.6757], ["O", 0.355, 0.3303, 0.5669], ["Zr", 0.79, 0.8208, 0.6497], ["O", 0.7253, 0.5339, 0.9576], ["O", 0.4728, 0.9581, 0.4992], ["O", 0.5293, 0.7293, 0.9523], ["Zr", 0.3568, 0.8106, 0.8083], ["O", 0.6223, 0.3823, 0.6369], ["O", 0.9327, 0.7234, 0.9535], ["Zr", 0.9239, 0.0054, 0.5622], ["O", 0.8037, 0.2528, 0.4977], ["O", 0.1647, 0.005, 0.9599], ["O", 0.1321, 0.2261, 0.7882], ["Zr", 0.2353, 0.121, 0.8341], ["O", 0.845, 0.0056, 0.9579], ["Y", 0.8324, 0.6534, 0.7441], ["O", 0.4239, 0.7007, 0.5607], ["O", 0.9932, 0.0294, 0.5013], ["Zr", 0.0366, 0.3623, 0.7673], ["O", 0.5353, 0.1585, 0.6273], ["Zr", 0.0738, 0.6721, 0.5832], ["Zr", 0.7531, 0.635, 0.5502], ["Zr", 0.6374, 0.8885, 0.7439], ["O", 0.8531, 0.3551, 0.605], ["O", 0.3857, 0.2357, 0.7106], ["O", 0.3724, 0.8865, 0.9829], ["O", 0.9054, 0.8382, 0.5928], ["Zr", 0.3045, 0.4597, 0.8298], ["O", 0.9389, 0.7262, 0.6834], ["Zr", 0.0914, 0.6177, 0.6886], ["O", 0.2182, 0.7549, 0.7583], ["O", 0.2719, 0.5664, 0.6808], ["O", 0.8645, 0.2814, 0.7622], ["O", 0.7169, 0.5216, 0.7844], ["Zr", 0.2104, 0.1708, 0.7046], ["O", 0.2093, 0.2528, 0.6357], ["Zr", 0.6071, 0.6402, 0.8206], ["O", 0.7205, 0.0466, 0.7697], ["Zr", 0.8822, 0.8748, 0.8299], ["O", 0.339, 0.506, 0.9573], ["O", 0.4781, 0.9788, 0.8043], ["O", 0.9612, 0.4656, 0.9102], ["O", 0.9097, 0.1966, 0.6639], ["O", 0.77, 0.4976, 0.6983], ["O", 0.4857, 0.7543, 0.7619], ["Zr", 0.6245, 0.5566, 0.6608], ["O", 0.6102, 0.2549, 0.7854], ["Y", 0.5437, 0.9677, 0.8743], ["O", 0.1262, 0.6214, 0.4616], ["O", 0.8813, 0.2559, 0.8537], ["Zr", 0.7332, 0.2306, 0.6328], ["O", 0.013, 0.2282, 0.9475], ["O", 0.9732, 0.4452, 0.4852], ["O", 0.2398, 0.3145, 0.873], ["Zr", 0.8604, 0.6092, 0.9081], ["O", 0.741, 0.9845, 0.8537], ["O", 0.2734, 0.0592, 0.7584], ["Zr", 0.3521, 0.6779, 0.6279], ["O", 0.7215, 0.4686, 0.5385], ["O", 0.0658, 0.0684, 0.5962], ["Zr", 0.7426, 0.1617, 0.8266], ["Zr", 0.8647, 0.1084, 0.7239], ["O", 0.3605, 0.381, 0.4648], ["O", 0.6339, 0.1201, 0.9817], ["Zr", 0.3558, 0.8633, 0.5371], ["Zr", 0.8847, 0.3757, 0.5362], ["O", 0.1616, 0.7533, 0.6421], ["O", 0.4985, 0.5386, 0.4962], ["O", 0.9777, 0.9034, 0.8828], ["O", 0.6274, 0.1175, 0.465], ["O", 0.9304, 0.5931, 0.5535], ["O", 0.488, 0.7744, 0.8531], ["O", 0.8715, 0.3735, 0.9926], ["O", 0.6911, 0.739, 0.703], ["O", 0.2235, 0.5751, 0.573], ["O", 0.1322, 0.6226, 0.9853], ["O", 0.209, 0.9289, 0.8228], ["Zr", 0.3884, 0.5101, 0.5479], ["Zr", 0.6884, 0.3734, 0.741], ["O", 0.0416, 0.5218, 0.637], ["O", 0.3696, 0.0821, 0.8834], ["O", 0.4582, 0.4398, 0.8728], ["O", 0.5128, 0.9994, 0.714], ["O", 0.2133, 0.2147, 0.4951], ["Zr", 0.0366, 0.3179, 0.8821], ["Zr", 0.1104, 0.9324, 0.7629], ["O", 0.6343, 0.9086, 0.6326], ["O", 0.0816, 0.4542, 0.8282], ["O", 0.0902, 0.3274, 0.7046], ["O", 0.2828, 0.0296, 0.6657]]}, "structure_after_r2scan": {"lattice_angstrom": [[10.88, 0.0, 0.0], [0.0, 10.88, 0.0], [0.0, 0.0, 30.401]], "sites_fractional": [["Si", 0.9734, 0.983, 0.4496], ["Si", 0.2646, 0.2704, 0.4468], ["Si", 0.0247, 0.5186, 0.4423], ["Si", 0.2233, 0.7243, 0.4419], ["Si", 0.5214, 0.016, 0.4515], ["Si", 0.7296, 0.2219, 0.4514], ["Si", 0.4685, 0.4787, 0.4466], ["Si", 0.7683, 0.7725, 0.448], ["Si", 0.1266, 0.3729, 0.4], ["Si", 0.377, 0.1235, 0.4064], ["Si", 0.1191, 0.8782, 0.4041], ["Si", 0.372, 0.6218, 0.4003], ["Si", 0.624, 0.3718, 0.4078], ["Si", 0.8714, 0.1249, 0.404], ["Si", 0.6225, 0.8753, 0.4045], ["Si", 0.8732, 0.6271, 0.4036], ["Si", 0.9972, 0.2475, 0.3581], ["Si", 0.2502, 0.0008, 0.3597], ["Si", 0.9976, 0.7515, 0.3578], ["Si", 0.2498, 0.4976, 0.3555], ["Si", 0.5004, 0.2492, 0.3595], ["Si", 0.7487, 0.9986, 0.3582], ["Si", 0.5002, 0.7502, 0.3583], ["Si", 0.7474, 0.498, 0.3601], ["Si", 0.125, 0.125, 0.3131], ["Si", 0.375, 0.375, 0.3131], ["Si", 0.125, 0.625, 0.3131], ["Si", 0.375, 0.875, 0.3131], ["Si", 0.625, 0.125, 0.3131], ["Si", 0.875, 0.375, 0.3131], ["Si", 0.625, 0.625, 0.3131], ["Si", 0.875, 0.875, 0.3131], ["Si", 0.0, 0.0, 0.2684], ["Si", 0.25, 0.25, 0.2684], ["Si", 0.0, 0.5, 0.2684], ["Si", 0.25, 0.75, 0.2684], ["Si", 0.5, 0.0, 0.2684], ["Si", 0.75, 0.25, 0.2684], ["Si", 0.5, 0.5, 0.2684], ["Si", 0.75, 0.75, 0.2684], ["Si", 0.125, 0.375, 0.2237], ["Si", 0.375, 0.125, 0.2237], ["Si", 0.125, 0.875, 0.2237], ["Si", 0.375, 0.625, 0.2237], ["Si", 0.625, 0.375, 0.2237], ["Si", 0.875, 0.125, 0.2237], ["Si", 0.625, 0.875, 0.2237], ["Si", 0.875, 0.625, 0.2237], ["Si", 0.0, 0.25, 0.1789], ["Si", 0.25, 0.0, 0.1789], ["Si", 0.0, 0.75, 0.1789], ["Si", 0.25, 0.5, 0.1789], ["Si", 0.5, 0.25, 0.1789], ["Si", 0.75, 0.0, 0.1789], ["Si", 0.5, 0.75, 0.1789], ["Si", 0.75, 0.5, 0.1789], ["Si", 0.125, 0.125, 0.1342], ["Si", 0.375, 0.375, 0.1342], ["Si", 0.125, 0.625, 0.1342], ["Si", 0.375, 0.875, 0.1342], ["Si", 0.625, 0.125, 0.1342], ["Si", 0.875, 0.375, 0.1342], ["Si", 0.625, 0.625, 0.1342], ["Si", 0.875, 0.875, 0.1342], ["Si", 0.0004, 0.9982, 0.0887], ["Si", 0.2522, 0.249, 0.0866], ["Si", 0.0078, 0.4926, 0.0897], ["Si", 0.2469, 0.7512, 0.0913], ["Si", 0.5015, 0.0003, 0.087], ["Si", 0.7504, 0.2516, 0.0909], ["Si", 0.4978, 0.5023, 0.0891], ["Si", 0.7486, 0.7523, 0.0882], ["Si", 0.1351, 0.3768, 0.0394], ["Si", 0.3732, 0.1223, 0.0395], ["Si", 0.1165, 0.8625, 0.0442], ["Si", 0.3765, 0.6369, 0.0466], ["Si", 0.6203, 0.3706, 0.0455], ["Si", 0.8806, 0.1334, 0.0464], ["Si", 0.6313, 0.8805, 0.0399], ["Si", 0.878, 0.6188, 0.0489], ["Si", 0.9797, 0.2739, 0.9979], ["Si", 0.2562, 0.9691, 0.0008], ["Si", 0.0152, 0.7072, 0.999], ["Si", 0.2473, 0.5304, 0.9991], ["Si", 0.5296, 0.2252, 0.9973], ["Si", 0.7473, 0.0317, 0.9995], ["Si", 0.4751, 0.7804, 0.9986], ["Si", 0.7714, 0.4768, 0.0068], ["Zr", 0.1928, 0.9392, 0.6153], ["O", 0.7091, 0.7766, 0.7994], ["O", 0.7149, 0.2183, 0.6996], ["O", 0.3767, 0.86, 0.6131], ["O", 0.0555, 0.313, 0.5661], ["O", 0.4305, 0.5771, 0.7994], ["O", 0.2315, 0.6482, 0.8389], ["O", 0.0041, 0.5608, 0.7515], ["O", 0.968, 0.7936, 0.7778], ["O", 0.9758, 0.0213, 0.7914], ["O", 0.5834, 0.181, 0.8686], ["O", 0.8722, 0.8755, 0.4619], ["Zr", 0.4488, 0.1573, 0.7621], ["O", 0.6756, 0.5988, 0.8814], ["O", 0.3675, 0.2512, 0.8134], ["Zr", 0.0066, 0.0286, 0.9287], ["Zr", 0.489, 0.99, 0.6476], ["Y", 0.5226, 0.5305, 0.9357], ["O", 0.165, 0.8169, 0.5629], ["Zr", 0.4252, 0.2653, 0.8888], ["O", 0.2875, 0.7838, 0.4848], ["O", 0.0874, 0.1234, 0.8778], ["O", 0.4545, 0.5098, 0.6102], ["O", 0.8197, 0.9866, 0.6822], ["O", 0.2486, 0.4638, 0.7646], ["Y", 0.427, 0.3104, 0.6346], ["O", 0.5265, 0.4553, 0.7129], ["Zr", 0.4005, 0.5783, 0.7303], ["O", 0.7993, 0.1001, 0.5831], ["O", 0.4902, 0.2943, 0.9506], ["O", 0.7206, 0.7311, 0.4968], ["O", 0.9155, 0.686, 0.8508], ["Zr", 0.0269, 0.3403, 0.6337], ["Zr", 0.2087, 0.205, 0.5573], ["O", 0.0634, 0.0393, 0.7089], ["O", 0.2899, 0.0321, 0.5652], ["Zr", 0.0603, 0.6489, 0.8122], ["O", 0.7169, 0.6624, 0.6176], ["O", 0.4854, 0.6684, 0.6734], ["O", 0.3526, 0.3247, 0.5642], ["Zr", 0.7876, 0.8316, 0.65], ["O", 0.7239, 0.5352, 0.96], ["O", 0.4744, 0.9549, 0.4977], ["O", 0.5226, 0.7197, 0.9534], ["Zr", 0.3421, 0.7775, 0.8084], ["O", 0.6254, 0.3677, 0.6337], ["O", 0.9364, 0.7232, 0.9531], ["Zr", 0.9237, 0.9961, 0.5586], ["O", 0.795, 0.2596, 0.4978], ["O", 0.1644, 0.0005, 0.9595], ["O", 0.1056, 0.2482, 0.8066], ["Zr", 0.2242, 0.1195, 0.8336], ["O", 0.8394, 0.0004, 0.9585], ["Y", 0.8172, 0.6634, 0.7441], ["O", 0.4221, 0.6935, 0.5599], ["O", 0.0007, 0.0331, 0.4997], ["Zr", 0.0497, 0.3736, 0.7657], ["O", 0.5425, 0.1479, 0.6248], ["Zr", 0.0769, 0.6649, 0.5871], ["Zr", 0.7692, 0.6507, 0.5526], ["Zr", 0.6091, 0.8982, 0.7536], ["O", 0.855, 0.3556, 0.6045], ["O", 0.3828, 0.2371, 0.7051], ["O", 0.3702, 0.8826, 0.9826], ["O", 0.8959, 0.8264, 0.5884], ["Zr", 0.2899, 0.4561, 0.8291], ["O", 0.9355, 0.7342, 0.6854], ["Zr", 0.0934, 0.6418, 0.6951], ["O", 0.1899, 0.746, 0.7535], ["O", 0.2713, 0.5752, 0.682], ["O", 0.8725, 0.2982, 0.7591], ["O", 0.7021, 0.5245, 0.7837], ["Zr", 0.2105, 0.1665, 0.6969], ["O", 0.2072, 0.2491, 0.6323], ["Zr", 0.6033, 0.6329, 0.8251], ["O", 0.7465, 0.0327, 0.7704], ["Zr", 0.8696, 0.8895, 0.8282], ["O", 0.3339, 0.4983, 0.958], ["O", 0.4964, 0.0006, 0.8003], ["O", 0.9536, 0.4623, 0.9065], ["O", 0.922, 0.2099, 0.6634], ["O", 0.7636, 0.5088, 0.6974], ["O", 0.4599, 0.7668, 0.7557], ["Zr", 0.6232, 0.5406, 0.6544], ["O", 0.6073, 0.2526, 0.781], ["Y", 0.529, 0.9751, 0.873], ["O", 0.1264, 0.6196, 0.4609], ["O", 0.8659, 0.2486, 0.8541], ["Zr", 0.7455, 0.2206, 0.6317], ["O", 0.0063, 0.2234, 0.9469], ["O", 0.97, 0.4448, 0.4835], ["O", 0.2345, 0.3224, 0.8768], ["Zr", 0.8533, 0.6049, 0.9117], ["O", 0.7267, 0.9904, 0.8555], ["O", 0.2572, 0.0857, 0.76], ["Zr", 0.3552, 0.674, 0.6265], ["O", 0.7268, 0.4851, 0.5412], ["O", 0.0635, 0.0579, 0.5935], ["Zr", 0.7265, 0.1632, 0.8271], ["Zr", 0.8766, 0.1122, 0.7222], ["O", 0.3579, 0.3824, 0.4639], ["O", 0.6331, 0.1219, 0.9815], ["Zr", 0.3591, 0.8609, 0.5359], ["Zr", 0.8817, 0.3816, 0.5352], ["O", 0.1637, 0.7596, 0.6442], ["O", 0.4996, 0.5354, 0.4951], ["O", 0.9684, 0.9118, 0.8798], ["O", 0.6253, 0.119, 0.4648], ["O", 0.942, 0.5865, 0.5541], ["O", 0.4824, 0.7831, 0.8501], ["O", 0.8707, 0.3741, 0.9911], ["O", 0.6939, 0.784, 0.7089], ["O", 0.2279, 0.569, 0.5779], ["O", 0.1318, 0.6206, 0.9846], ["O", 0.2208, 0.9217, 0.8179], ["Zr", 0.3893, 0.5058, 0.5458], ["Zr", 0.7011, 0.3715, 0.739], ["O", 0.0451, 0.5308, 0.6429], ["O", 0.3586, 0.0869, 0.881], ["O", 0.4516, 0.4451, 0.8708], ["O", 0.5189, 0.0145, 0.7134], ["O", 0.2097, 0.2153, 0.4926], ["Zr", 0.0289, 0.3109, 0.8778], ["Zr", 0.1084, 0.9302, 0.7611], ["O", 0.6309, 0.8994, 0.627], ["O", 0.0744, 0.4669, 0.8289], ["O", 0.0989, 0.3187, 0.7055], ["O", 0.291, 0.0245, 0.6631]]}, "definitions": "The barrier for holes is the channel's valence edge less the insulator's, and that for electrons is the insulator's conduction edge less the channel's. By our own rule, the glass's valence edge passes over one filled level for every 20 anions, which in oxides usually puts it 0.2 to 0.7 eV under the highest, and with nitrogen can put it further. Its conduction edge passes over up to as many empty levels that are spread over fewer than ten atoms.", "run_times": ["r²SCAN and HSE06 on the channel's crystal in our DFT code (8 atoms): 26 s on 16 vCPUs (Intel Xeon).", "melt, quench and vibrations of the glass with PET-MAD, 6 runs (103 atoms): 875 to 2,463 s each on 4 vCPUs (AMD EPYC, Intel Xeon).", "r²SCAN relaxation of the glass in our DFT code, 6 runs (103 atoms): 186 to 377 s each on 16 vCPUs (AMD EPYC).", "levels of the glass in our DFT code, once with HSE06 and twice with dielectric-dependent PBE0, 6 runs (103 atoms): 260 to 349 s each on 16 vCPUs (AMD EPYC, Intel Xeon).", "melt and quench of the insulator on the channel with PET-MAD, 10 runs (216 atoms): 528 to 1,448 s each on 16 vCPUs (AMD EPYC, Intel Xeon).", "r²SCAN relaxation of the stack in our DFT code, 10 runs (216 atoms): 92 to 184 s each on 16 vCPUs (AMD EPYC, Intel Xeon)."]}